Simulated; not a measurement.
{"formula": "Cs6TiS4", "space_group": "P6_3mc", "property": "electric field gradients and quadrupole couplings", "method": {"name": "r²SCAN+rVV10", "program": "dft", "known_error": "In our tests on 74 crystals, none a known magnet or with a U, 83 quadrupole couplings lay typically 10% from the measured ones, but small ones can be far off, and in four salts with nearly degenerate d orbitals Fe's Mössbauer splittings were mostly 1.6 to 3 times too large."}, "notes": ["The gradients are for atoms at rest. Vzz is the tensor's principal value of largest size. A coupling is the size of eQVzz/h, for the isotope's tabulated quadrupole moment Q (Stone, IAEA, INDC(NDS)-0833, 2021). A site's number counts its element's sites in the structure's order.", "The remaining notes are on the crystal's structure and ground state.", "r²SCAN+rVV10 can choose the wrong magnetic order, or give one to a crystal that really has none."], "caution": "The crystal's structure or ground state is in some doubt; see the notes after the results.", "values": {"sites": {"Cs1": {"Vzz_1e21_V_per_m2": 6.84, "asymmetry": 0.77, "isotope": "133Cs", "quadrupole_coupling_size_MHz": 0.567, "highest_NQR_line_MHz": 0.114}, "Cs2": {"Vzz_1e21_V_per_m2": -11.5, "asymmetry": 0.02, "isotope": "133Cs", "quadrupole_coupling_size_MHz": 0.954, "highest_NQR_line_MHz": 0.204}, "Ti": {"Vzz_1e21_V_per_m2": -5.77, "asymmetry": 0.12, "Vzz_axis": "at 56° to its shortest bond (to S)", "isotope": "49Ti", "quadrupole_coupling_size_MHz": 34.5, "highest_NQR_line_MHz": 7.38}, "S1": {"Vzz_1e21_V_per_m2": 0.86, "asymmetry": 0.52, "isotope": "33S", "quadrupole_coupling_size_MHz": 1.44, "highest_NQR_line_MHz": 0.753}, "S2": {"Vzz_1e21_V_per_m2": -1.16, "asymmetry": 0.41, "isotope": "33S", "quadrupole_coupling_size_MHz": 1.95, "highest_NQR_line_MHz": 1.0}}}, "structure": {"cell": {"a": 10.766, "c": 8.303}, "sites": [["Cs", "6c", 0.1369, 0.8631, 0], ["Cs", "6c", 0.4671, 0.5329, 0.3064], ["Ti", "2b", "1/3", "2/3", 0.7069], ["S", "2b", "1/3", "2/3", 0.9936], ["S", "6c", 0.2127, 0.7873, 0.6125]], "relaxed_in": "r²SCAN+rVV10", "starting_structure": "a calculated one from the Alexandria database"}, "ground_state": {"method": "r²SCAN+rVV10", "program": "dft", "energy_above_hull_meV_per_atom": 32, "magnetic_order": "antiferromagnetic"}, "notes_on_the_results": {"notes": ["Among the atoms of Ti, Vzz lies along 2 different directions.", "The gradients are those of the magnetic state, whose order, uneven filling of the orbitals or slight distortion can give a site a gradient or an asymmetry that the structure's symmetry forbids. Where it makes a site's atoms differ, the largest is given. Vzz runs from +6.20 to +6.84 at Cs1, from −11.5 to −10.6 at Cs2 and from −1.16 to −0.77 at S2. An NQR line leaves out the hyperfine field of that order, which would split it.", "The remaining notes are on the crystal's structure and ground state.", "A distortion to a lower symmetry strains the crystal by up to 0.4% and shifts atoms by up to 0.07 Å, which is averaged out in the structure that is given.", "Calculated moments can open a gap as narrow as this crystal's in one that is really a metal, as r²SCAN's do in TaSe₂, though a real gap may also be wider."]}, "run_times": {"this_property": ["r²SCAN+rVV10 single point with electric field gradients (44 atoms, 24 k-points, spin-polarised): 8.5 min on 16 vCPUs (Intel Xeon)."]}}